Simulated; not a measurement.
{"series": "on Si(100)-(2×1), with one H on each dimer atom: AlL₃ binds at Si–H and loses L as HL", "what_changes": "the ligand L", "about": "These values are gathered from the members' own records, and the series may have further members that aren't given here. A pair of members is compared in the methods that have both. The methods disagree on it if two put it in opposite orders, each by more than any stated margin, and it's otherwise too close to tell if one is within that margin. Signs are counted likewise. A percentage is null where the mean size is within the margin. Agreement between methods doesn't show that they're right.", "quantities": [{"quantity": "the barrier from the lowest earlier minimum on the surface to the saddle, in eV", "methods_and_checks": ["Plane-wave PAW DFT on slabs in VASP 6.6.1, with no zero-point terms. A learned potential proposed the structures, r²SCAN+rVV10 converged them, and any other method is a single point on those. This sort of step hasn't been checked against measurements. Where 17 of our saddles' energies from the gas were set against experiments, mostly for small molecules on silicon and metals, r²SCAN+rVV10 was off by 0.38 eV on average (70% of their mean size), and too low in 16. On the same structures the error was 0.30 eV (55%) in rev-vdW-DF2, 0.28 eV (51%) in RPBE. These checks, and any counts of repeated searches, are from calculations in our DFT code, another code. On our DFT code's structures for 81 cases, VASP's barriers and energies differed from that code's by a mean 0.016 eV in r²SCAN+rVV10 (1.4% of their mean size), by 0.009 eV or less in HSE06-D3(BJ) and RPBE (under 1%), and by 0.031 eV in rev-vdW-DF2 (3%). In the 38 quickest of 64 cases that were repeated whole, r²SCAN+rVV10's values differed by a median 0.013 eV (1%). But three of those searches ended with another path or site, and had values up to fourfold, or 1.5 eV, apart. RPBE has no dispersion term, so can put a state that dispersion binds, as it does a large adsorbed molecule, far too high. The methods' agreement is therefore also counted without it. A value “on a cluster” is a hybrid's on the slab, corrected to the named method on a cluster that is cut from it, and so isn't independent of that hybrid's."], "members": [{"member": "NMe₂ (monomer)", "r²SCAN+rVV10": 0.75, "HSE06-D3(BJ)": 0.7, "rev-vdW-DF2": 0.7, "RPBE": 0.77, "ωB97M-V on a cluster": 0.93}, {"member": "OMe (monomer)", "r²SCAN+rVV10": 0.89, "CCSD(T) on a cluster": 1.13, "HSE06-D3(BJ)": 0.9, "rev-vdW-DF2": 0.84, "RPBE": 0.81, "ωB97M-V on a cluster": 1.13}, {"member": "OiPr (monomer)", "note": "Its own record lists a doubt.", "r²SCAN+rVV10": 0.85, "HSE06-D3(BJ)": 0.87, "rev-vdW-DF2": 0.81, "RPBE": 0.93, "ωB97M-V on a cluster": 1.11}, {"member": "acac", "note": "Its own record lists a doubt.", "r²SCAN+rVV10": 2.44, "HSE06-D3(BJ)": 2.18, "rev-vdW-DF2": 2.26, "RPBE": 2.66, "ωB97M-V on a cluster": 2.36}, {"member": "iBu", "note": "Its own record lists a doubt.", "r²SCAN+rVV10": 0.9, "HSE06-D3(BJ)": 0.93, "rev-vdW-DF2": 0.85, "RPBE": 1.03, "ωB97M-V on a cluster": 1.26}], "agreement": {"margin": 0.03, "all methods but RPBE and ωB97M-V on a cluster and CCSD(T) on a cluster": {"on_each_member's_sign": {"agree": 5, "disagree": 0}, "on_each_pair's_order": {"agree": 8, "disagree": 0, "too_close_to_tell": 2}}, "all methods": {"on_each_member's_sign": {"agree": 5, "disagree": 0}, "on_each_pair's_order": {"agree": 8, "disagree": 1, "too_close_to_tell": 1}}, "HSE06-D3(BJ) against r²SCAN+rVV10": {"on_each_member's_sign": {"agree": 5, "disagree": 0}, "on_each_pair's_order": {"agree": 8, "disagree": 0, "too_close_to_tell": 2}, "mean_difference": -0.05, "mean_absolute_difference_as_percent_of_the_mean_size": 6.3, "mean_absolute_difference_in_changes_between_members_as_percent_of_their_mean_size": 19.0}, "rev-vdW-DF2 against r²SCAN+rVV10": {"on_each_member's_sign": {"agree": 5, "disagree": 0}, "on_each_pair's_order": {"agree": 8, "disagree": 0, "too_close_to_tell": 2}, "mean_difference": -0.074, "mean_absolute_difference_as_percent_of_the_mean_size": 6.3, "mean_absolute_difference_in_changes_between_members_as_percent_of_their_mean_size": 8.2}, "RPBE against r²SCAN+rVV10": {"on_each_member's_sign": {"agree": 5, "disagree": 0}, "on_each_pair's_order": {"agree": 8, "disagree": 1, "too_close_to_tell": 1}, "mean_difference": 0.074, "mean_absolute_difference_as_percent_of_the_mean_size": 9.1, "mean_absolute_difference_in_changes_between_members_as_percent_of_their_mean_size": 20.7}, "ωB97M-V on a cluster against r²SCAN+rVV10": {"on_each_member's_sign": {"agree": 5, "disagree": 0}, "on_each_pair's_order": {"agree": 8, "disagree": 0, "too_close_to_tell": 2}, "mean_difference": 0.192, "mean_absolute_difference_as_percent_of_the_mean_size": 19.2, "mean_absolute_difference_in_changes_between_members_as_percent_of_their_mean_size": 28.0}}}, {"quantity": "the largest rise on the whole way from the reactants to the products, any desorption included, in eV", "methods_and_checks": ["Plane-wave PAW DFT on slabs in VASP 6.6.1, with no zero-point terms. A learned potential proposed the structures, r²SCAN+rVV10 converged them, and any other method is a single point on those. This sort of step hasn't been checked against measurements. Where 17 of our saddles' energies from the gas were set against experiments, mostly for small molecules on silicon and metals, r²SCAN+rVV10 was off by 0.38 eV on average (70% of their mean size), and too low in 16. On the same structures the error was 0.30 eV (55%) in rev-vdW-DF2, 0.28 eV (51%) in RPBE. These checks, and any counts of repeated searches, are from calculations in our DFT code, another code. On our DFT code's structures for 81 cases, VASP's barriers and energies differed from that code's by a mean 0.016 eV in r²SCAN+rVV10 (1.4% of their mean size), by 0.009 eV or less in HSE06-D3(BJ) and RPBE (under 1%), and by 0.031 eV in rev-vdW-DF2 (3%). In the 38 quickest of 64 cases that were repeated whole, r²SCAN+rVV10's values differed by a median 0.013 eV (1%). But three of those searches ended with another path or site, and had values up to fourfold, or 1.5 eV, apart. RPBE has no dispersion term, so can put a state that dispersion binds, as it does a large adsorbed molecule, far too high. The methods' agreement is therefore also counted without it. A value “on a cluster” is a hybrid's on the slab, corrected to the named method on a cluster that is cut from it, and so isn't independent of that hybrid's."], "members": [{"member": "NMe₂ (monomer)", "r²SCAN+rVV10": 1.44, "HSE06-D3(BJ)": 1.39, "rev-vdW-DF2": 1.33, "RPBE": 1.27, "ωB97M-V on a cluster": 1.43}, {"member": "OMe (monomer)", "r²SCAN+rVV10": 1.27, "CCSD(T) on a cluster": 1.21, "HSE06-D3(BJ)": 1.17, "rev-vdW-DF2": 1.13, "RPBE": 1.14, "ωB97M-V on a cluster": 1.25}, {"member": "OiPr (monomer)", "note": "Its own record lists a doubt.", "r²SCAN+rVV10": 1.37, "HSE06-D3(BJ)": 1.21, "rev-vdW-DF2": 1.21, "RPBE": 1.45, "ωB97M-V on a cluster": 1.37}, {"member": "acac", "note": "Its own record lists a doubt.", "r²SCAN+rVV10": 2.44, "HSE06-D3(BJ)": 2.18, "rev-vdW-DF2": 2.26, "RPBE": 3.3, "ωB97M-V on a cluster": 2.36}, {"member": "iBu", "note": "Its own record lists a doubt.", "r²SCAN+rVV10": 0.9, "HSE06-D3(BJ)": 0.93, "rev-vdW-DF2": 0.85, "RPBE": 1.65, "ωB97M-V on a cluster": 1.26}], "agreement": {"margin": 0.03, "all methods but RPBE and ωB97M-V on a cluster and CCSD(T) on a cluster": {"on_each_member's_sign": {"agree": 5, "disagree": 0}, "on_each_pair's_order": {"agree": 10, "disagree": 0}}, "all methods": {"on_each_member's_sign": {"agree": 5, "disagree": 0}, "on_each_pair's_order": {"agree": 6, "disagree": 4}}, "HSE06-D3(BJ) against r²SCAN+rVV10": {"on_each_member's_sign": {"agree": 5, "disagree": 0}, "on_each_pair's_order": {"agree": 10, "disagree": 0}, "mean_difference": -0.108, "mean_absolute_difference_as_percent_of_the_mean_size": 8.1, "mean_absolute_difference_in_changes_between_members_as_percent_of_their_mean_size": 21.2}, "rev-vdW-DF2 against r²SCAN+rVV10": {"on_each_member's_sign": {"agree": 5, "disagree": 0}, "on_each_pair's_order": {"agree": 10, "disagree": 0}, "mean_difference": -0.128, "mean_absolute_difference_as_percent_of_the_mean_size": 8.6, "mean_absolute_difference_in_changes_between_members_as_percent_of_their_mean_size": 9.5}, "RPBE against r²SCAN+rVV10": {"on_each_member's_sign": {"agree": 5, "disagree": 0}, "on_each_pair's_order": {"agree": 6, "disagree": 4}, "mean_difference": 0.278, "mean_absolute_difference_as_percent_of_the_mean_size": 26.8, "mean_absolute_difference_in_changes_between_members_as_percent_of_their_mean_size": 90.5}, "ωB97M-V on a cluster against r²SCAN+rVV10": {"on_each_member's_sign": {"agree": 5, "disagree": 0}, "on_each_pair's_order": {"agree": 9, "disagree": 0, "too_close_to_tell": 1}, "mean_difference": 0.05, "mean_absolute_difference_as_percent_of_the_mean_size": 6.3, "mean_absolute_difference_in_changes_between_members_as_percent_of_their_mean_size": 27.7}}}, {"quantity": "the saddle's energy from the gas, in eV", "methods_and_checks": ["Plane-wave PAW DFT on slabs in VASP 6.6.1, with no zero-point terms. A learned potential proposed the structures, r²SCAN+rVV10 converged them, and any other method is a single point on those. This sort of step hasn't been checked against measurements. Where 17 of our saddles' energies from the gas were set against experiments, mostly for small molecules on silicon and metals, r²SCAN+rVV10 was off by 0.38 eV on average (70% of their mean size), and too low in 16. On the same structures the error was 0.30 eV (55%) in rev-vdW-DF2, 0.28 eV (51%) in RPBE. These checks, and any counts of repeated searches, are from calculations in our DFT code, another code. On our DFT code's structures for 81 cases, VASP's barriers and energies differed from that code's by a mean 0.016 eV in r²SCAN+rVV10 (1.4% of their mean size), by 0.009 eV or less in HSE06-D3(BJ) and RPBE (under 1%), and by 0.031 eV in rev-vdW-DF2 (3%). In the 38 quickest of 64 cases that were repeated whole, r²SCAN+rVV10's values differed by a median 0.013 eV (1%). But three of those searches ended with another path or site, and had values up to fourfold, or 1.5 eV, apart. RPBE has no dispersion term, so can put a state that dispersion binds, as it does a large adsorbed molecule, far too high. The methods' agreement is therefore also counted without it. A value “on a cluster” is a hybrid's on the slab, corrected to the named method on a cluster that is cut from it, and so isn't independent of that hybrid's."], "members": [{"member": "NMe₂ (monomer)", "r²SCAN+rVV10": 0.1, "HSE06-D3(BJ)": -0.05, "rev-vdW-DF2": 0.04, "RPBE": 1.27, "ωB97M-V on a cluster": 0.22}, {"member": "OMe (monomer)", "r²SCAN+rVV10": 0.27, "CCSD(T) on a cluster": 0.51, "HSE06-D3(BJ)": 0.21, "rev-vdW-DF2": 0.25, "RPBE": 1.14, "ωB97M-V on a cluster": 0.5}, {"member": "OiPr (monomer)", "note": "Its own record lists a doubt.", "r²SCAN+rVV10": 0.06, "HSE06-D3(BJ)": -0.03, "rev-vdW-DF2": 0.04, "RPBE": 1.45, "ωB97M-V on a cluster": 0.25}, {"member": "acac", "note": "Its own record lists a doubt.", "r²SCAN+rVV10": 1.76, "HSE06-D3(BJ)": 1.34, "rev-vdW-DF2": 1.57, "RPBE": 3.3, "ωB97M-V on a cluster": 1.53}, {"member": "iBu", "note": "Its own record lists a doubt.", "r²SCAN+rVV10": 0.05, "HSE06-D3(BJ)": -0.08, "rev-vdW-DF2": -0.01, "RPBE": 1.65, "ωB97M-V on a cluster": 0.28}], "agreement": {"margin": 0.03, "all methods but RPBE and ωB97M-V on a cluster and CCSD(T) on a cluster": {"on_each_member's_sign": {"agree": 2, "disagree": 2, "too_close_to_tell": 1}, "on_each_pair's_order": {"agree": 7, "disagree": 0, "too_close_to_tell": 3}}, "all methods": {"on_each_member's_sign": {"agree": 2, "disagree": 2, "too_close_to_tell": 1}, "on_each_pair's_order": {"agree": 4, "disagree": 6}}, "HSE06-D3(BJ) against r²SCAN+rVV10": {"on_each_member's_sign": {"agree": 2, "disagree": 2, "too_close_to_tell": 1}, "on_each_pair's_order": {"agree": 7, "disagree": 0, "too_close_to_tell": 3}, "mean_difference": -0.17, "mean_absolute_difference_as_percent_of_the_mean_size": 37.9, "mean_absolute_difference_in_changes_between_members_as_percent_of_their_mean_size": 21.5}, "rev-vdW-DF2 against r²SCAN+rVV10": {"on_each_member's_sign": {"agree": 4, "disagree": 0, "too_close_to_tell": 1}, "on_each_pair's_order": {"agree": 8, "disagree": 0, "too_close_to_tell": 2}, "mean_difference": -0.07, "mean_absolute_difference_as_percent_of_the_mean_size": 15.6, "mean_absolute_difference_in_changes_between_members_as_percent_of_their_mean_size": 10.5}, "RPBE against r²SCAN+rVV10": {"on_each_member's_sign": {"agree": 5, "disagree": 0}, "on_each_pair's_order": {"agree": 4, "disagree": 5, "too_close_to_tell": 1}, "mean_difference": 1.31, "mean_absolute_difference_as_percent_of_the_mean_size": 293.3, "mean_absolute_difference_in_changes_between_members_as_percent_of_their_mean_size": 50.4}, "ωB97M-V on a cluster against r²SCAN+rVV10": {"on_each_member's_sign": {"agree": 5, "disagree": 0}, "on_each_pair's_order": {"agree": 7, "disagree": 1, "too_close_to_tell": 2}, "mean_difference": 0.108, "mean_absolute_difference_as_percent_of_the_mean_size": 44.6, "mean_absolute_difference_in_changes_between_members_as_percent_of_their_mean_size": 28.4}}}, {"quantity": "the adsorption energy, in eV", "methods_and_checks": ["Plane-wave PAW DFT on slabs in VASP 6.6.1, with no zero-point terms. A learned potential proposed the structures, r²SCAN+rVV10 converged them, and any other method is a single point on those. This sort of step hasn't been checked against measurements. Where 17 of our saddles' energies from the gas were set against experiments, mostly for small molecules on silicon and metals, r²SCAN+rVV10 was off by 0.38 eV on average (70% of their mean size), and too low in 16. On the same structures the error was 0.30 eV (55%) in rev-vdW-DF2, 0.28 eV (51%) in RPBE. These checks, and any counts of repeated searches, are from calculations in our DFT code, another code. On our DFT code's structures for 81 cases, VASP's barriers and energies differed from that code's by a mean 0.016 eV in r²SCAN+rVV10 (1.4% of their mean size), by 0.009 eV or less in HSE06-D3(BJ) and RPBE (under 1%), and by 0.031 eV in rev-vdW-DF2 (3%). In the 38 quickest of 64 cases that were repeated whole, r²SCAN+rVV10's values differed by a median 0.013 eV (1%). But three of those searches ended with another path or site, and had values up to fourfold, or 1.5 eV, apart. RPBE has no dispersion term, so can put a state that dispersion binds, as it does a large adsorbed molecule, far too high. The methods' agreement is therefore also counted without it. A value “on a cluster” is a hybrid's on the slab, corrected to the named method on a cluster that is cut from it, and so isn't independent of that hybrid's."], "members": [{"member": "NMe₂ (monomer)", "r²SCAN+rVV10": -0.65, "HSE06-D3(BJ)": -0.75, "rev-vdW-DF2": -0.67, "RPBE": 0.49, "ωB97M-V on a cluster": -0.71}, {"member": "OMe (monomer)", "r²SCAN+rVV10": -0.62, "CCSD(T) on a cluster": -0.62, "HSE06-D3(BJ)": -0.69, "rev-vdW-DF2": -0.59, "RPBE": 0.34, "ωB97M-V on a cluster": -0.63}, {"member": "OiPr (monomer)", "note": "Its own record lists a doubt.", "r²SCAN+rVV10": -0.78, "HSE06-D3(BJ)": -0.9, "rev-vdW-DF2": -0.77, "RPBE": 0.52, "ωB97M-V on a cluster": -0.86}, {"member": "acac", "note": "Its own record lists a doubt.", "r²SCAN+rVV10": -0.68, "HSE06-D3(BJ)": -0.85, "rev-vdW-DF2": -0.69, "RPBE": 0.63, "ωB97M-V on a cluster": -0.83}, {"member": "iBu", "note": "Its own record lists a doubt.", "r²SCAN+rVV10": -0.86, "HSE06-D3(BJ)": -1.01, "rev-vdW-DF2": -0.86, "RPBE": 0.62, "ωB97M-V on a cluster": -0.98}], "agreement": {"margin": 0.03, "all methods but RPBE and ωB97M-V on a cluster and CCSD(T) on a cluster": {"on_each_member's_sign": {"agree": 5, "disagree": 0}, "on_each_pair's_order": {"agree": 8, "disagree": 0, "too_close_to_tell": 2}}, "all methods": {"on_each_member's_sign": {"agree": 0, "disagree": 5}, "on_each_pair's_order": {"agree": 0, "disagree": 7, "too_close_to_tell": 3}}, "HSE06-D3(BJ) against r²SCAN+rVV10": {"on_each_member's_sign": {"agree": 5, "disagree": 0}, "on_each_pair's_order": {"agree": 8, "disagree": 0, "too_close_to_tell": 2}, "mean_difference": -0.122, "mean_absolute_difference_as_percent_of_the_mean_size": 17.0, "mean_absolute_difference_in_changes_between_members_as_percent_of_their_mean_size": 41.0}, "rev-vdW-DF2 against r²SCAN+rVV10": {"on_each_member's_sign": {"agree": 5, "disagree": 0}, "on_each_pair's_order": {"agree": 8, "disagree": 0, "too_close_to_tell": 2}, "mean_difference": 0.002, "mean_absolute_difference_as_percent_of_the_mean_size": 1.9, "mean_absolute_difference_in_changes_between_members_as_percent_of_their_mean_size": 19.7}, "RPBE against r²SCAN+rVV10": {"on_each_member's_sign": {"agree": 0, "disagree": 5}, "on_each_pair's_order": {"agree": 1, "disagree": 5, "too_close_to_tell": 4}, "mean_difference": 1.24, "mean_absolute_difference_as_percent_of_the_mean_size": 172.4, "mean_absolute_difference_in_changes_between_members_as_percent_of_their_mean_size": 198.4}, "ωB97M-V on a cluster against r²SCAN+rVV10": {"on_each_member's_sign": {"agree": 5, "disagree": 0}, "on_each_pair's_order": {"agree": 7, "disagree": 0, "too_close_to_tell": 3}, "mean_difference": -0.084, "mean_absolute_difference_as_percent_of_the_mean_size": 11.7, "mean_absolute_difference_in_changes_between_members_as_percent_of_their_mean_size": 55.7}}}, {"quantity": "the reaction energy, in eV", "methods_and_checks": ["Plane-wave PAW DFT on slabs in VASP 6.6.1, with no zero-point terms. A learned potential proposed the structures, r²SCAN+rVV10 converged them, and any other method is a single point on those. This sort of step hasn't been checked against measurements. Where 17 of our saddles' energies from the gas were set against experiments, mostly for small molecules on silicon and metals, r²SCAN+rVV10 was off by 0.38 eV on average (70% of their mean size), and too low in 16. On the same structures the error was 0.30 eV (55%) in rev-vdW-DF2, 0.28 eV (51%) in RPBE. These checks, and any counts of repeated searches, are from calculations in our DFT code, another code. On our DFT code's structures for 81 cases, VASP's barriers and energies differed from that code's by a mean 0.016 eV in r²SCAN+rVV10 (1.4% of their mean size), by 0.009 eV or less in HSE06-D3(BJ) and RPBE (under 1%), and by 0.031 eV in rev-vdW-DF2 (3%). In the 38 quickest of 64 cases that were repeated whole, r²SCAN+rVV10's values differed by a median 0.013 eV (1%). But three of those searches ended with another path or site, and had values up to fourfold, or 1.5 eV, apart. RPBE has no dispersion term, so can put a state that dispersion binds, as it does a large adsorbed molecule, far too high. The methods' agreement is therefore also counted without it. A value “on a cluster” is a hybrid's on the slab, corrected to the named method on a cluster that is cut from it, and so isn't independent of that hybrid's."], "members": [{"member": "NMe₂ (monomer)", "r²SCAN+rVV10": 0.02, "HSE06-D3(BJ)": -0.22, "rev-vdW-DF2": -0.05, "RPBE": 0.47, "ωB97M-V on a cluster": 0.01}, {"member": "OMe (monomer)", "r²SCAN+rVV10": 0.65, "CCSD(T) on a cluster": 0.59, "HSE06-D3(BJ)": 0.38, "rev-vdW-DF2": 0.53, "RPBE": 0.86, "ωB97M-V on a cluster": 0.62}, {"member": "OiPr (monomer)", "note": "Its own record lists a doubt.", "r²SCAN+rVV10": 0.59, "HSE06-D3(BJ)": 0.27, "rev-vdW-DF2": 0.44, "RPBE": 0.88, "ωB97M-V on a cluster": 0.51}, {"member": "acac", "note": "Its own record lists a doubt.", "r²SCAN+rVV10": 1.36, "HSE06-D3(BJ)": 0.92, "rev-vdW-DF2": 1.13, "RPBE": 1.82, "ωB97M-V on a cluster": 1.26}, {"member": "iBu", "note": "Its own record lists a doubt.", "r²SCAN+rVV10": -0.99, "HSE06-D3(BJ)": -1.2, "rev-vdW-DF2": -1.04, "RPBE": -0.46, "ωB97M-V on a cluster": -0.99}], "agreement": {"margin": 0.03, "all methods but RPBE and ωB97M-V on a cluster and CCSD(T) on a cluster": {"on_each_member's_sign": {"agree": 4, "disagree": 0, "too_close_to_tell": 1}, "on_each_pair's_order": {"agree": 10, "disagree": 0}}, "all methods": {"on_each_member's_sign": {"agree": 4, "disagree": 1}, "on_each_pair's_order": {"agree": 9, "disagree": 0, "too_close_to_tell": 1}}, "HSE06-D3(BJ) against r²SCAN+rVV10": {"on_each_member's_sign": {"agree": 4, "disagree": 0, "too_close_to_tell": 1}, "on_each_pair's_order": {"agree": 10, "disagree": 0}, "mean_difference": -0.296, "mean_absolute_difference_as_percent_of_the_mean_size": 41.0, "mean_absolute_difference_in_changes_between_members_as_percent_of_their_mean_size": 10.1}, "rev-vdW-DF2 against r²SCAN+rVV10": {"on_each_member's_sign": {"agree": 4, "disagree": 0, "too_close_to_tell": 1}, "on_each_pair's_order": {"agree": 10, "disagree": 0}, "mean_difference": -0.124, "mean_absolute_difference_as_percent_of_the_mean_size": 17.2, "mean_absolute_difference_in_changes_between_members_as_percent_of_their_mean_size": 8.3}, "RPBE against r²SCAN+rVV10": {"on_each_member's_sign": {"agree": 4, "disagree": 0, "too_close_to_tell": 1}, "on_each_pair's_order": {"agree": 9, "disagree": 0, "too_close_to_tell": 1}, "mean_difference": 0.388, "mean_absolute_difference_as_percent_of_the_mean_size": 53.7, "mean_absolute_difference_in_changes_between_members_as_percent_of_their_mean_size": 15.2}, "ωB97M-V on a cluster against r²SCAN+rVV10": {"on_each_member's_sign": {"agree": 4, "disagree": 0, "too_close_to_tell": 1}, "on_each_pair's_order": {"agree": 10, "disagree": 0}, "mean_difference": -0.044, "mean_absolute_difference_as_percent_of_the_mean_size": 6.1, "mean_absolute_difference_in_changes_between_members_as_percent_of_their_mean_size": 5.1}}}]}